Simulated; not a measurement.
{"formula": "Y2PtGe3", "space_group": "Fmmm", "property": "optical response and colour of a metal", "method": {"name": "r²SCAN", "program": "dft", "known_error": "In our tests on 21 metals, its reflectance near 633 nm missed the measured one by 4 percentage points in the median, but by 19 to 28 in copper, TiN and AuAl₂, and in an earlier test by 38 in VN."}, "notes": ["The spectrum is that of independent particles, without local fields or spin–orbit coupling. The free electrons' damping isn't calculated, but taken as 0.1 eV. The transitions between bands are smeared by 0.1 eV, and their lifetimes, which would smooth peaks and dips, are left out.", "A reflectance is a flat surface's at normal incidence, and the colour is that of its mirror reflection in daylight. They and ε are means over polarisations. The film is free-standing and has that mean ε, and the sunlight is AM1.5G. The sphere is far smaller than the wavelength, and a value for a range is a mean over photon energy.", "The lowest plasmon is taken as the first energy at which ε₁ rises through zero with an ε₂ under 2, or under 5 if that zero is sharp. The strongest peak of energy loss can lie far higher. Over 8 eV ε₁ often grazes zero, so the plasmon can be many eV wide, and another zero could have counted. Its energy hasn't been tested against measurement."], "structure": {"cell": {"a": 8.345, "b": 8.22, "c": 14.481}, "sites": [["Y", "8f", 0.25, 0.25, 0.25], ["Y", "8h", 0, 0.2514, 0], ["Pt", "8i", 0, 0, 0.1673], ["Ge", "8i", 0, 0, 0.3331], ["Ge", "16n", 0.2482, 0, 0.0837]], "relaxed_in": "r²SCAN", "starting_structure": "a guess, made by putting other elements into a known structure and scaling its cell"}, "values": {"unscreened_plasma_energy_of_free_electrons_eV": 3.36, "least_unscreened_plasma_energy_over_polarisations_eV": 2.89, "polarisation_of_plasmon_and_onset": "along b", "lowest_plasmon_eV": 14.47, "interband_onset_eV": null, "reflectance_percent": {"450 nm": 48, "550 nm": 51, "633 nm": 52, "650 nm": 51}, "permittivity_at_633_nm": {"ε1": 5.4, "ε2": 26}, "interband_ε2": {"0.5 eV": 22, "0.75 eV": 17, "1 eV": 18, "1.25 eV": 14, "1.5 eV": 20, "2 eV": 25, "3 eV": 14, "5 eV": 8.0}, "colour_CIELAB": {"L*": 77, "a*": 0, "b*": 3, "C*": 3}, "sunlight_absorbed_by_an_opaque_piece_percent": 50, "daylight_through_a_10_nm_film_percent": 22, "width_of_hyperbolic_range_eV": 0.0, "absorption_of_a_small_sphere_in_water_um2_per_um3": {"400 to 700 nm": 13, "700 to 1350 nm": 5.1}, "mean_interband_ε2_from_800_to_2500_nm": 17}, "ground_state": {"method": "r²SCAN", "program": "dft", "energy_above_hull_meV_per_atom": 4, "magnetic_order": "none"}, "notes_on_the_results": {"notes": ["The free electrons' plasma energy is 3.36 eV (3.5 along a, 3.6 along b and 2.9 along c). The plasmon is given for light polarised along b, where the crystal conducts best. That polarisation's ε₁ first rises through zero at 0.84 eV, but with an ε₂ of 15 that is too damped to count as a plasmon. The lowest zero that is sharp, or has little loss, is the plasmon at 14.47 eV.", "Up to 8 eV, the mean ε₂ of the transitions between bands has a local peak of 27 at 1.9 eV. For light polarised along b, the ε₂ of the transitions between bands is already over 1 at 0.3 eV, the lowest energy that is looked at, so no onset is given. A clear window, in which it stays under 1 just above the plasmon, is looked for only where the plasmon lies under 5 eV.", "At 633 nm, by axis, ε is 6.3 + 35i along a, 5.9 + 9.1i along b and 3.8 + 35i along c. Depending on the polarisation, it reflects 60% along a, 34% along b and 61% along c, a contrast of 26 points by the unrounded values.", "The absorption of a small sphere of it in water has no strong, clear peak between 0.5 and 5 eV, but rises to 58 μm² per μm³ by 5 eV. The sphere's plasmon needs ε₁ near −3.5 and a small ε₂.", "From 3.91 eV to 6.46 eV, ε₁ is negative for one polarisation and positive for another, and that is the widest of several such stretches. But to count as hyperbolic it has to be larger in size than ε₂ in both, and no such range is 0.05 eV wide. Within that stretch it comes nearest at 5.86 eV, where ε is −3.0 + 9.2i along a, 3.1 + 7.4i along b and −3.6 + 8.4i along c."]}, "run_times": {"this_property": ["r²SCAN single point with independent-particle optics (12 atoms, 243 k-points, 184 bands, k·p interpolation between the k-points): 3.6 min on 4 vCPUs (Intel Xeon)."]}}